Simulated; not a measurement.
{"formula": "VCrP4", "space_group": "Cm", "property": "magnetic ground state among collinear orders", "method": {"name": "r²SCAN", "program": "dft", "known_error": "On metals of V to Ni other than oxides and halides in our tests, it told rightly whether a magnet has a net moment or is an antiferromagnet in 82 of 96, made strong magnets' net moments 14% too large on average, and gave moments to 13 of 22 that have no magnetic order. Its competing phases and elements may have used any of our builds. Put on one zero, their energies agreed within 0.13 meV per atom in nine of ten, but about one magnetic run in fifty ended in another state."}, "notes": ["The moments are spins alone, and a site's is that within a sphere whose radius is about 0.4 of its atom's shortest bond.", "A label such as P3 counts that element's sites, in the structure's order.", "r²SCAN puts the magnetic metals Cr, Fe and Co too low in energy beside many of their compounds, so one that has been made can seem unstable, most of all where that element is among its competing phases.", "Plain r²SCAN's moments in the antiferromagnetic metals that we tested were about right where the measured ones are large, but 1 to 2 μB too high where those are about 2 μB or less. Plain r²SCAN also gives moments, small or large, to many metals that have no magnetic order."], "caution": "Some of these results are doubtful; see the notes after them.", "values": {"magnetic_order": "antiferromagnetic", "kind_of_order_is_decided_in_this_method": false, "net_moment_μB_per_formula_unit": 0.0, "site_moments_μB": {"V": [0.36, -0.36], "Cr": [0.63, -0.63], "P3": [0.06, -0.06], "P4": [0.05, -0.05]}, "list_of_orders": [{"order": "parallel spins", "energy_meV_per_magnetic_atom": 0}, {"order": "the ground state's order (spins opposed in all of the Cr–V pairs at 4.05 Å, none at 4.16 Å and all at 5.17 Å)", "energy_meV_per_magnetic_atom": 0.4}, {"order": "spins opposed in none of the Cr–V pairs at 4.05 Å, all at 4.16 Å and all at 5.17 Å", "energy_meV_per_magnetic_atom": 6.6}, {"order": "spins opposed in all of the Cr–V pairs at 4.05 Å and none at 4.16 Å (0.4 μB on only half of the V and 0.8 μB on only half of the Cr)", "energy_meV_per_magnetic_atom": 7.2}]}, "structure": {"cell": {"a": 8.287, "b": 3.052, "c": 7.136, "beta": 119.19}, "sites": [["V", "2a", 0, 0, 0], ["Cr", "2a", 0.3153, 0, 0.4051], ["P", "2a", 0.0101, 0, 0.6665], ["P", "2a", 0.2976, 0, 0.7264], ["P", "2a", 0.5549, 0, 0.297], ["P", "2a", 0.7604, 0, 0.1084]], "relaxed_in": "r²SCAN", "starting_structure": "a calculated one from the Open Quantum Materials Database"}, "ground_state": {"method": "r²SCAN", "program": "dft", "energy_above_hull_meV_per_atom": 53}, "notes_on_the_results": {"notes": ["By their coarse meshes of k-points, the list's energies can be several meV off.", "The magnetic order is undecided, since the lowest states are too close to rank with confidence. One of them has a net moment of 0.9 μB per formula unit, and the values are for another. Spins are parallel out to 3.05 Å, and opposed in all of the Cr–V pairs at 4.04 Å and in none at 4.14 Å. The spins form (001) layers 2.5 to 3.7 Å apart, two up and two down.", "This is the lowest state found from 19 collinear starts. The list's distances and energies, per V or Cr atom, are from rougher runs with fewer k-points, on the structure relaxed from parallel spins. With the two compared states relaxed and with the full k-points, this state lies 0.6 meV per V or Cr atom below parallel spins. The list leaves out further states, from +11.5 up.", "The ground state's bands, in r²SCAN, touch or overlap only slightly, and that functional can close a real gap."]}}